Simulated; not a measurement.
{"formula": "CsBr2F7", "space_group": "P2_1/c", "property": "band gap", "method": {"name": "HSE06, without phonons or spin–orbit coupling, but for the values that name the coupling", "program": "dft"}, "values": {"band_gap_eV": 4.57, "gap_type": "direct", "valence_top_at": "Γ", "conduction_bottom_at": "Γ", "least_direct_gap_eV": 4.57, "band_gap_with_spin_orbit_eV": 4.57}, "structure": {"cell": {"a": 7.693, "b": 8.097, "c": 14.321, "beta": 122.62}, "sites": [["Cs", "4e", 0.1231, 0.084, 0.1911], ["Br", "4e", 0.2392, 0.5765, 0.1207], ["Br", "4e", 0.4819, 0.2211, 0.0192], ["F", "4e", 0.0506, 0.5266, 0.1546], ["F", "4e", 0.083, 0.7329, 0.5431], ["F", "4e", 0.2363, 0.1547, 0.8889], ["F", "4e", 0.2703, 0.7219, 0.8471], ["F", "4e", 0.3881, 0.1118, 0.6987], ["F", "4e", 0.4187, 0.0848, 0.0958], ["F", "4e", 0.4648, 0.6167, 0.0807]], "relaxed_in": "r²SCAN", "starting_structure": "a calculated one from the Materials Project"}, "ground_state": {"method": "r²SCAN", "program": "dft", "energy_above_hull_meV_per_atom": 0, "band_gap_eV": 3.23, "magnetic_order": "none"}, "notes_on_the_results": {"notes": ["Spin–orbit coupling doesn't change the gap in r²SCAN on this structure, and so is taken not to change HSE06's."], "on_the_method": {"known_error": "In our tests on ten ionic halides to which it gave 4 to 6 eV, HSE06 was 1.1 to 2.6 eV narrower than the measured band gap."}}, "run_times": {"this_property": ["HSE06 single point with band energies (40 atoms, 8 k-points, bands at 4 k-points): 28 s on 32 vCPUs (AMD EPYC).", "r²SCAN+SOC single point with band energies (40 atoms, 18 k-points, with a search for the band edges over many further k-points): 41 s on 16 vCPUs (AMD EPYC).", "Together these used 26 vCPU-minutes.", "Of these, the runs added for a study of the band edges with spin–orbit coupling (methods run: r²SCAN+SOC) used 11 vCPU-minutes.", "A calculation may also rest on runs that weren't added for it."]}}